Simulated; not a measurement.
{"step": "ZnBr* → Zn* + Br*", "face": "Mo(110)", "about": "Part of a network of reactions for the thermal atomic layer deposition of Mo on itself. The slab was cut from the crystal at rev-vdW-DF2's lattice (a = 3.149 Å), and is 6.7 Å thick, with its lowest 50% of atoms held. In rev-vdW-DF2's tests of this slab with Cl, CO and an adatom, a finer k-mesh than the energies' moved an energy of adsorption by up to 0.03 eV (1.5%), a wider cell (where the site was the same) by 0.02 eV (0.8%), and more held layers by 0.02 eV (0.9%), where the percentages are of those energies' mean size. ", "method": "Plane-wave PAW DFT in our DFT code. rev-vdW-DF2 made the structures and vibrations, from starts that learned potentials proposed, and r²SCAN+rVV10, optB88-vdW and RPBE are single points on those structures. optB88-vdW is close kin to rev-vdW-DF2, so their agreement shows little, and RPBE has no dispersion, so it binds large fragments too weakly. A star marks what is adsorbed. Each fragment is alone in its cell on a clean face, where a film that grows is crowded and rough. Energies are electronic, with no zero-point energy unless they say so. The slab is Mo64, with its lowest 32 atoms held, in a cell of 1.12 nm² by 25 Å, with a dipole correction. Its k-mesh is 2×2 shifted for structures and 3×3 for energies, which are extrapolated from a Gaussian smearing of 0.2 eV. Each energy had a search for lower electronic states. rev-vdW-DF2's also tested for a magnet, and the other methods have spin only where it found one. Wavenumbers are with the slab held still, so by the reduced mass the stretch of a bond to one of its atoms is too low, by up to about half where that atom is much the lighter. Reactants and products are each at their lowest found, and apart, from runs that aren't among those timed here. Atoms count as bonded within 1.22 times the sum of their covalent radii plus 0.1 Å, and hollows of different stacking aren't told apart.", "search": "The learned potential PET-MAD began 18 scans and 40 guesses with the bonds half made, and refined the lowest, which it also tried at 24 other places. Another learned potential climbed from 32 copies of the lowest tops. A second search began from a low pose of ZnBr* that DFT had relaxed, and DFT also tried pulling that apart. DFT tried 5 of the lowest paths, and a lower one may exist. Moves between sites and conformers are taken to be faster than the step. One calculator jumped between all these structures, which is the likely cause of any warning on its trajectory's energy.", "known_errors": ["Against 15 barriers of small molecules on Ru, Rh, Ir and NiAl, derived from measurements (three are those of functionals that match molecular beams, one of them RPBE), the mean absolute error was 0.41 eV (46% of the mean size) in rev-vdW-DF2, 0.50 (55%) in r²SCAN+rVV10, 0.35 (39%) in optB88-vdW and 0.16 (18%) in RPBE. On average rev-vdW-DF2 put the 7 from the gas 0.56 eV (77%) too low, the 5 splittings on the surface 0.29 eV (31%) too low and the 3 recombinations 0.28 eV (22%) too high. In rev-vdW-DF2, 29 differences between them of over 0.2 eV (0.87 on average) were 58% off, and 86% had the right sign. So rev-vdW-DF2 missed our pass mark (0.2 eV and 25%, with differences under 50% off and 85% right in sign). RPBE met it. Trends between faces are barely tested. No measured case had a halogen, a precursor or a large ligand, or was on Mo or a silicide.", "In all 26 whole reactions that were checked against tabulated enthalpies (of metal halides, carbonyls and RuO₄), all four methods put the way from the gaseous precursor to the film too far uphill, by a mean 1.6 to 1.9 eV a molecule (47% to 57% of the mean size). Their spread doesn't show this error, and how it's shared among the steps is unknown.", "A random 162 steps were searched again on PET-MAD alone, about three times as hard and from another seed. In rev-vdW-DF2 its top was over 0.1 eV lower (about 14% of a typical barrier) in 24, and that much higher in 11. Only 10 of the lower ones were converged saddles that lead to the products, and those were at most 0.5 eV lower.", "As a test of the program alone, VASP made r²SCAN+rVV10 single points on the same structures for 1099 steps of smaller fragments without spin. Its barriers differed from our DFT code's by a mean 0.004 eV (0.6% of their mean size), and by at most 0.03."], "outcome": "The top is a saddle that was converged on DFT's forces, with a negative curvature along its mode. DFT relaxations from its two sides gave the structures before and after it. Those could stop at 0.05 eV/Å, so either may be a shelf and no true minimum.", "top_above_the_reactants_eV": {"rev-vdW-DF2": 0.05, "r²SCAN+rVV10": 0.09, "optB88-vdW": 0.05, "RPBE": 0.05, "range": "0.04 eV, of values near zero (0.04 eV without RPBE)"}, "reaction_energy_eV": {"rev-vdW-DF2": -0.63, "r²SCAN+rVV10": -0.64, "optB88-vdW": -0.58, "RPBE": -0.52, "range": "0.12 eV, 20% of their mean size (0.06 eV without RPBE)", "signs": "agree"}, "rates": {"about": "By transition-state theory, at kT/h over the highest in free energy of the top and the two sides, with no tunnelling, diffusion or count of equivalent paths. Where two fragments meet, a constant is per site, and is to be multiplied by both coverages. The adsorbate's atoms vibrate harmonically on a rigid slab, with imaginary modes and those under 50 cm⁻¹ raised to that, which understates the entropy of what is loosely bound.", "°C": [200, 300, 400], "forward": {"rev-vdW-DF2_zero_point_change_to_the_top_eV": -0.01, "rev-vdW-DF2_prefactor_over_the_top_at_300_°C_per_s": "2.4e+12", "log10_rate_constant_per_s": {"rev-vdW-DF2": [11.9, 12.0, 12.0], "r²SCAN+rVV10": [11.5, 11.7, 11.8], "optB88-vdW": [11.9, 12.0, 12.1], "RPBE": [12.0, 12.0, 12.1], "range": [0.5, 0.3, 0.3], "range_without_RPBE": [0.4, 0.3, 0.3]}}, "backward": {"rev-vdW-DF2_zero_point_change_to_the_top_eV": -0.01, "rev-vdW-DF2_prefactor_over_the_top_at_300_°C_per_s": "4.7e+12", "log10_rate_constant_per_s": {"rev-vdW-DF2": [5.5, 6.8, 7.7], "r²SCAN+rVV10": [5.0, 6.4, 7.3], "optB88-vdW": [6.0, 7.2, 8.0], "RPBE": [6.7, 7.8, 8.5], "range": [1.7, 1.4, 1.2], "range_without_RPBE": [1.0, 0.8, 0.7]}}}, "in_rev-vdW-DF2": {"apart": {"ZnBr*": "Zn to 3 Mo; Br to 1 Mo", "Zn*": "Zn to 4 Mo", "Br*": "Br to 3 Mo"}, "along_the_path": {"before": {"eV_against_the_top_on_the_structures_mesh": -0.07, "parting_Zn1–Br2_Å": 2.54, "bonded": "Zn to 3 Mo; Br to 1 Mo"}, "top": {"eV_against_the_top_on_the_structures_mesh": 0.0, "parting_Zn1–Br2_Å": 2.83, "bonded": "Zn to 4 Mo; Br to 1 Mo"}, "after": {"eV_against_the_top_on_the_structures_mesh": -0.76, "parting_Zn1–Br2_Å": 4.09, "bonded": "Zn to 4 Mo; Br to 3 Mo"}}, "at_the_top": {"bonds_to_the_slab_Å": {"Zn1–Mo(s)": [2.69, 2.69, 2.82, 3.16], "Br2–Mo(s)": [2.59]}, "own_bonds_Å": {"Zn1–Br2": 2.83}, "bader_charge_e": -0.45, "bader_charges_e": {"Zn1": 0.07, "Br2": -0.52}, "work_function_eV": {"clean": 4.84, "with_it": 4.78}, "d_band_centre_of_the_bonded_atoms_when_clean_eV": -0.21, "largest_move_of_a_slab_atom_Å": 0.1, "wavenumbers_cm-1": "51i 11 53 85 141 154", "structure_Å": "Zn1 0.00 0.00 2.08; Br2 -2.23 1.64 2.68; Mo(s) -1.18 -1.17 -0.04; Mo(s) -2.01 1.43 0.10; Mo(s) 1.61 -1.14 0.07; Mo(s) 0.71 1.50 -0.04"}}, "run_times": ["a search for a fragment's poses with the learned potential PET-MAD (66 atoms): 89 s on 16 vCPUs (AMD EPYC).", "a search for a step's saddles with the learned potential PET-MAD, 2 runs (66 atoms): 472 to 724 s each on 16 vCPUs (AMD EPYC, Intel Xeon).", "rev-vdW-DF2 search for a saddle and its ends in our DFT code, with the learned potential PET-MAD choosing the steps, 4 runs (66 atoms): 751 to 1,690 s each on 16 vCPUs (AMD EPYC, Intel Xeon).", "rev-vdW-DF2 relaxation of a slab in our DFT code (64 atoms): 29 s on 16 vCPUs (AMD EPYC).", "rev-vdW-DF2 single point on a slab in our DFT code, with a search for lower electronic states, 3 runs (64 to 66 atoms): 20 to 784 s each on 16 vCPUs (AMD EPYC, Intel Xeon).", "r²SCAN+rVV10 single point on a slab in our DFT code, with a search for lower electronic states, 2 runs (64 to 66 atoms): 166 to 168 s each on 16 vCPUs (AMD EPYC).", "optB88-vdW single point on a slab in our DFT code, with a search for lower electronic states, 2 runs (64 to 66 atoms): 41 to 56 s each on 16 vCPUs (AMD EPYC, Intel Xeon).", "RPBE single point on a slab in our DFT code, with a search for lower electronic states, 2 runs (64 to 66 atoms): 41 to 45 s each on 16 vCPUs (AMD EPYC).", "searches for saddles and their ends with a learned potential, and not DFT (66 atoms): 15 s on one shared H100.", "rev-vdW-DF2 force constants of an adsorbate by finite differences in our DFT code (66 atoms): 153 s on 16 vCPUs (AMD EPYC)."]}